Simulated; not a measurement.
{"formula": "Hf2AuSi2", "space_group": "P4/mbm", "property": "relaxed structure and formation energy", "method": {"name": "r²SCAN", "program": "our DFT code", "known_error": "On alloys and other crystals with few anions or none in our tests, it missed measured formation enthalpies by 0.05 eV per atom and volumes by 1.5% on average. Its competing phases and elements may have used any of our builds. Put on one zero, their energies agreed within 0.13 meV per atom in nine of ten, but about one magnetic run in fifty ended in another state."}, "notes": ["A learned potential took the relaxation's first steps, and DFT finished it. No distortion of lower symmetry was looked for, except any that an order of spins or orbitals brings, so the crystal may be unstable against one.", "The values with spin–orbit coupling rest on a further run, with no atom moved. All the others leave it out. In our tests on six compounds, our DFT code and VASP differed by 0.01 eV per atom on average in the coupling's effect on the formation energy.", "The hull is built from a list of measured and predicted phases of these elements, in the same method. Most of those were relaxed by a learned potential and then loosely by DFT, which in a few left the potential's cell as it was.", "In our tests the cohesive energies of 22 transition metals missed by 0.4 eV per atom on average, and a compound carries its elements' errors in proportion.", "The states at the Fermi level are averaged over about 0.1 eV.", "The formation energy is relative to hcp Hf, fcc Au and diamond Si.", "Our list of phases has no other structure of this formula, so none was compared."], "structure": {"cell": {"a": 6.612, "c": 3.851}, "sites": [["Hf", "4g", 0.1749, 0.6749, 0], ["Au", "2b", 0, 0, 0.5], ["Si", "4h", 0.3762, 0.8762, 0.5]], "relaxed_in": "r²SCAN", "before_relaxation": {"source": "a calculated one from the Alexandria database", "space_group": "P4/mbm", "cell": {"a": 6.672, "c": 3.849}, "sites": [["Hf", "4g", 0.1761, 0.6761, 0], ["Au", "2b", 0, 0, 0.5], ["Si", "4h", 0.3767, 0.8767, 0.5]]}}, "values": {"formation_energy_eV_per_atom": -0.651, "energy_above_hull_meV_per_atom": 57, "cohesive_energy_eV_per_atom": 5.75, "band_gap_eV": 0.0, "states_at_fermi_level_per_eV_per_atom": 0.38, "unenhanced_sommerfeld_coefficient_mJ_per_K2_per_mol_of_atoms": 0.9, "density_g_per_cm3": 12.04, "volume_Å3_per_atom": 16.84, "magnetic_order": "none", "formation_energy_with_spin_orbit_eV_per_atom": -0.666, "band_gap_with_spin_orbit_eV": 0.0, "states_at_fermi_level_with_spin_orbit_per_eV_per_atom": 0.38, "dimensions_of_bonding": 3, "is_polar": false, "nearest_neighbours_Å": {"Si–Si": 2.32, "Au–Si": 2.62, "Hf–Si": 2.69}, "neighbours": {"Hf": "6 Si (2 at 2.69 and 4 at 2.78 Å), 4 Au at 3.11 Å and 5 Hf (1 at 3.27 and 4 at 3.45 Å)", "Au": "4 Si at 2.62 Å and 8 Hf at 3.11 Å [cuboctahedron]", "Si": "1 Si at 2.32 Å, 2 Au at 2.62 Å and 6 Hf (2 at 2.69 and 4 at 2.78 Å)"}, "shortest_distances_of_other_pairs_Å": {"Au–Au": 3.85}, "lowest_mixture_of_other_formulas": [{"formula": "HfSi", "space_group": "Pnma", "share_of_atoms": 0.7, "formation_energy_eV_per_atom": -0.857, "structure_is_from": "the Materials Project"}, {"formula": "HfAu4", "space_group": "Pnma", "share_of_atoms": 0.25, "formation_energy_eV_per_atom": -0.433, "structure_is_by_analogy": true}, {"formula": "Si", "share_of_atoms": 0.05}], "energy_above_that_mixture_meV_per_atom": 57}, "notes_on_the_results": {"notes": ["No lower state came from starting with parallel spins."]}, "run_times": {"relaxation_and_ground_state": ["The learned potential PET-MAD, first guess at the structure, which DFT may not use (10 atoms): 17 s on 4 vCPUs (AMD EPYC).", "Our DFT code, r²SCAN single point, 5 runs (10 atoms): from 9 s (180 k-points, light settings) to 19 s (512 k-points) on 4 vCPUs (AMD EPYC), summing to 68 s.", "Our DFT code, r²SCAN relaxation (10 atoms, 216 k-points, 5 steps): 23 s on 4 vCPUs (AMD EPYC).", "Our DFT code, r²SCAN single point with band energies (10 atoms, 250 k-points, bands at 148 k-points): 10 s on 16 vCPUs (AMD EPYC).", "Our DFT code, r²SCAN single point with density of states (10 atoms, 108 k-points, 864-point k-mesh for the density of states): 19 s on 4 vCPUs (AMD EPYC).", "Our DFT code, r²SCAN+SOC single point with density of states (10 atoms, 108 k-points, 864-point k-mesh for the density of states): 19 s on 16 vCPUs (AMD EPYC).", "Together these used 16 vCPU-minutes."]}}